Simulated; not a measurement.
{"formula": "TlAgTe", "space_group": "Pnma", "property": "self-trapping of a carrier as a small polaron", "of": {"carrier": "hole"}, "method": {"name": "r²SCAN+rVV10 supercell at one k-point, searched from several distortions in PBEsol, with the carrier's self-interaction avoided by taking its energy from an orbital of the distorted, neutral cell and its forces from a run with a twentieth of it", "program": "VASP 6.6.1, with our DFT code for the permittivities", "known_error": "In 34 cases in oxides and halides, of which only three were free holes, it agreed with measurement on whether a carrier traps itself."}, "notes": ["A starting distortion around a single atom was calculated for Te, Ag and Tl.", "The values leave out spin–orbit coupling.", "The remaining notes are on the crystal's structure and ground state.", "r²SCAN+rVV10 puts Cu's and Ag's filled d levels too high, so such a compound's gap is typically 0.6 to 1.1 eV too narrow, and can close.", "With spin–orbit coupling a gap in r²SCAN+rVV10 is usually too narrow, so it needn't be nearer the real one than the gap without."], "structure": {"cell": {"a": 8.696, "b": 4.885, "c": 7.823}, "sites": [["Tl", "4c", 0.0144, 0.25, 0.1761], ["Ag", "4c", 0.335, 0.25, 0.916], ["Te", "4c", 0.1842, 0.25, 0.6013]], "relaxed_in": "r²SCAN+rVV10", "starting_structure": "a measured one from the Crystallography Open Database"}, "values": {"trapping_energy_eV": 0.0}, "ground_state": {"method": "r²SCAN+rVV10", "program": "our DFT code", "energy_above_hull_meV_per_atom": 0, "magnetic_order": "none"}, "repeats": [{"of": "the study of self-trapping", "report": ["Self-trapping wasn't repeated, since no localised state was found."]}], "notes_on_the_results": {"notes": ["The supercell has 48 atoms, and its images lie 11.7 Å apart. In that cell, at one mean-value k-point, away from Γ, VASP relaxed five starting distortions with PBEsol, in which none bound the hole, and then the likeliest of them with r²SCAN+rVV10. In r²SCAN+rVV10, at that k-point, the undistorted cell's highest filled orbital is 55% on Te and 42% on Ag, counting only what lies within spheres about the atoms.", "No self-trapped hole was found. From the likeliest starting structure it spread too far to count as localised in both functionals, even when the forces that it exerts on the atoms were artificially increased. So the trapping energy is given as 0. A large polaron, wider than the cell, isn't ruled out."]}, "run_times": {"this_property": ["Our DFT code, r²SCAN single point, 2 runs (12 atoms): 9 s (45 k-points) and 13 s (128 k-points) on 4 vCPUs (Intel Xeon 6975P-C).", "Our DFT code, r²SCAN single point with band energies, 5 runs (12 atoms, 72 k-points): from 12 s (bands at 10 k-points) to 38 s (bands at 87 k-points) on 4 vCPUs, summing to 1.9 min.", "Our DFT code, r²SCAN DFPT Γ-point phonons, permittivity and Born charges with their ground state (12 atoms, 72 k-points, 270-point k-mesh for the density and further k-points of its own for the field's response): 3.3 min on 16 vCPUs (AMD EPYC)."]}}